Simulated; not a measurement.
{"formula": "RaV2(P2O7)2", "space_group": "P-1", "property": "effective masses", "method": {"name": "r²SCAN+U without spin–orbit coupling or phonons, as the bare bands' conductivity masses, averaged over each edge's carriers at 300 K", "program": "The DFT code and BoltzTraP2 26.3.1"}, "notes": ["A carrier's mass is the harmonic mean over directions.", "The distance to the next band is the least at one k-point, among the states within 0.1 eV of the edge.", "A density-of-states mass is that of one band with both spins which would hold as many carriers.", "The moments are held in their order, which a real crystal may have lost at 300 K. Another order, even of nearly the same energy, can halve or double a heavy mass.", "Values are capped at 50 mₑ. A heavier mass is only rough, and the interpolation's noise can make it far too light.", "These masses can depend strongly on the U, and with the same U two codes differed by a quarter in one of our tests. Real carriers in such a crystal may hop as small polarons, which are left out.", "Coordinates of k are in the reciprocal axes of the conventional cell.", "The remaining notes are on the crystal's structure and ground state.", "Nearly all the compounds of Ra from which the hull is built are copies of like elements' compounds, so a missing competing phase is likelier than usual.", "In our tests on oxides, the gap in r²SCAN with a U missed measured ones by 0.5 eV on average, and was about as often too wide as too narrow.", "r²SCAN+U can choose the wrong magnetic order, or give one to a crystal that really has none."], "caution": "Some of these results are doubtful; see the notes after them.", "values": {"electron_mass_mₑ": 16, "electron_masses_by_direction_mₑ": {"along a": 6.0, "at 2° from the normal to the ab plane": "over 50", "at 11° from the normal to the ac plane": "over 50"}, "electron_density_of_states_mass_mₑ": 12, "effective_density_of_conduction_states_at_300_K_per_cm3": 1.1e+21, "conduction_bottom_at": "near k = (0.57, −0.39, 0.14)", "distance_to_the_next_conduction_band_of_its_spin_eV": 0.0, "distance_to_the_conduction_bottom_of_the_other_spin_eV": 1.27, "hole_mass_mₑ": 4.8, "hole_masses_by_direction_mₑ": {"at 3° from b": 2.1, "at 19° from the normal to the ab plane": 7.5, "at 24° from a": "over 50"}, "hole_density_of_states_mass_mₑ": 4.6, "effective_density_of_valence_states_at_300_K_per_cm3": 2.4e+20, "valence_top_at": "Γ", "distance_to_the_next_valence_band_of_its_spin_eV": 0.12, "distance_to_the_valence_top_of_the_other_spin_eV": 1.85}, "structure": {"cell": {"a": 6.192, "b": 6.347, "c": 7.982, "alpha": 96.72, "beta": 100.91, "gamma": 105.45}, "sites": [["Ra", "1a", 0, 0, 0], ["V", "2i", 0.3793, 0.6919, 0.2319], ["P", "2i", 0.1863, 0.4719, 0.8102], ["P", "2i", 0.4844, 0.2456, 0.3346], ["O", "2i", 0.0612, 0.6694, 0.2584], ["O", "2i", 0.2233, 0.6429, 0.9709], ["O", "2i", 0.2579, 0.6065, 0.6622], ["O", "2i", 0.3188, 0.3609, 0.2454], ["O", "2i", 0.334, 0.3144, 0.8397], ["O", "2i", 0.4365, 0.021, 0.2215], ["O", "2i", 0.4796, 0.2344, 0.5208]], "relaxed_in": "r²SCAN+U (U = 1 eV on V)", "starting_structure": "a guess, made by putting other elements into another crystal's structure, with its cell estimated from like compounds, by learned potentials and a fit to DFT's volumes"}, "ground_state": {"method": "r²SCAN+U", "program": "dft", "energy_above_hull_meV_per_atom": 0, "magnetic_order": "ferromagnetic", "kind_of_order_is_decided_in_this_method": false}, "notes_on_the_results": {"notes": ["Electrons, whose edge lies at a point near k = (0.57, −0.39, 0.14): 5.96 mₑ along a, 53 at 2° from the normal to the ab plane and 170 at 11° from the normal to the ac plane, with a harmonic mean of 15.6. Their density-of-states mass, that of one band with both spins which would hold as many carriers as all their valleys do, is 12.2 mₑ. At the edge's own wavevector, the next band of its spin lies 0.06 eV higher. Among the states within 0.1 eV of the edge, that vertical distance falls to zero. The other spin's edge lies about 1.27 eV higher.", "Holes, whose edge lies at Γ: 2.07 mₑ at 3° from b, 7.55 at 19° from the normal to the ab plane and 69 at 24° from a, with a harmonic mean of 4.77. Their density-of-states mass, that of one band with both spins which would hold as many carriers as all their valleys do, is 4.55 mₑ. At the edge's own wavevector, the next band of its spin lies 0.23 eV lower. Among the states within 0.1 eV of the edge, that vertical distance falls to about 0.12 eV. The other spin's edge lies about 1.85 eV lower.", "HSE06 puts the conduction bottom at zone-boundary point k = (0.5, −0.5, 0), so the electrons' masses may differ from these.", "The gap of these bands, 1.54 eV, is well under HSE06's, 3.22, but HSE06 can overstate the gaps of such compounds, so either may be the nearer.", "The remaining notes are on the crystal's structure and ground state.", "The magnetic order is undecided, since the lowest states are too close to rank with confidence.", "The gap depends on the order: in r²SCAN+U and on the same k-points, another state, with opposed spins and no net moment, has a gap that is 0.18 eV wider."], "on_the_method": {"known_error": "We have no test on magnets or on bands as narrow as its electrons' and holes', whose masses depend strongly on the functional and the U, and whose real carriers often hop as small polarons."}}, "run_times": {"this_property": ["r²SCAN+U single point with band energies, 5 runs (21 atoms, 144 k-points, spin-polarised): from 59 s (bands at 1 k-point) to 2.5 min (bands at 320 k-points) on 16 vCPUs (AMD EPYC), summing to 8.7 min.", "BoltzTraP2, band interpolation and Boltzmann transport (21 atoms, 6 bands, 376 irreducible k-points): 3 s on 4 vCPUs (AMD EPYC).", "Together these used 2.3 vCPU-hours."]}}